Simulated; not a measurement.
{"title": "The residual resistivity of amorphous Ru36Al24C40", "composition, at.%": {"Ru": 35.7, "Al": 24.3, "C": 40.0}, "series": ["The residual resistivity of amorphous Ru–Al–C with Ru:Al about 3:2", "The residual resistivity of amorphous Ru–Al–C with about 40 at.% C"], "method": "The Kubo–Greenwood formula, summed by our own script on the levels and velocities of plane-wave PAW DFT in VASP 6.6.1, in r²SCAN, PBEsol and LDA, all on structures that PBEsol relaxed at 520 eV on 2×2×2 k-points. Each method has one self-consistent run on each cell, on 8 other inequivalent k-points, at 400 eV, with a Gaussian smearing of 0.1 eV and the PBE PAW datasets C, Al and Ru. The runs have no spin, and no moments were tried. A periodic cell conducts perfectly by itself, so each one's conductivity, as a mean over directions, was summed with an added scattering rate η of 0.1 to 0.5 eV (a Lorentzian's half width), and fitted to 1/(ρ + aη) + cη. The result is the cells' mean ρ, and the extrapolation is our own. The atoms are at rest, so it leaves out phonons, as well as grain boundaries, surfaces, spin–orbit coupling and localisation beyond the cell.", "structures found by": "Three glasses of 140 atoms in a cube were quenched on the learned potential PET-MAD-XS, which has no spin, with every mass set to 40 u. Each random packing was held at 4200 K for 4 ps, cooled to 1260 K at a fixed volume, in 20 ps, and then further at zero pressure. The learned potential PET-MAD relaxed its atoms, and PBEsol then relaxed those and its volume. That is a far faster quench than any real one, and a deposited film may be less dense, differently ordered, partly crystalline or of several phases.", "our tests": "We haven't tested the size of the glass's cell, or the speed of its quench.", "lab check": "This method missed its lab check on glasses. r²SCAN (or PBEsol, for one with moments) was off by a factor of 1.5 on average, where our limit for passing is 1.35, against the measured resistivities of 14 amorphous alloys of transition metals with Si, Al or N. It was too low for 12 of them, and sevenfold too low for the richest in Si. It also put two of Ti with Si in the wrong order, among three pairs that differ only in composition. All were of two elements, only one had N, and none had Cu, Ru, Rh, Ir, B, C, O or two transition metals.", "doubts": ["Some of these results are doubtful; see the notes after them."], "results": {"r²SCAN": {"the residual resistivity, in µΩ·cm": 395, "the same from each cell alone, µΩ·cm": [413, 385, 386], "the same from η of 0.2 to 0.6 eV, µΩ·cm": 378, "states at the Fermi level, per eV and atom": 0.31}, "PBEsol": {"the residual resistivity, in µΩ·cm": 370, "the same from each cell alone, µΩ·cm": [378, 365, 367], "the same from η of 0.2 to 0.6 eV, µΩ·cm": 354, "states at the Fermi level, per eV and atom": 0.35}, "LDA": {"the residual resistivity, in µΩ·cm": 367, "the same from each cell alone, µΩ·cm": [374, 363, 365], "the same from η of 0.2 to 0.6 eV, µΩ·cm": 351, "states at the Fermi level, per eV and atom": 0.35}}, "the methods' range, as % of their mean": 7, "each element's rough share of the states at the Fermi level within the atoms' spheres, in r²SCAN, %": {"Ru": 86, "Al": 3, "C": 11}, "the relaxed cells, in PBEsol": {"density, g/cm³": 6.68, "shortest and typical distance from an atom of the first element to the nearest of the second, Å": {"Al–Al": [2.52, 2.81], "Al–Ru": [2.39, 2.5], "Al–C": [1.91, 2.1], "Ru–Ru": [2.49, 2.72], "Ru–C": [1.85, 1.97], "C–C": [1.32, 1.41]}}, "the first cell": {"vectors, Å": [[11.878, 0.0, 0.0], [0.0, 11.878, 0.0], [0.0, 0.0, 11.878]], "atoms, Å": [["C", 5.3, 2.88, 3.17], ["C", 2.65, 0.75, 4.62], ["C", 9.2, 10.19, 2.39], ["C", 5.8, 11.54, 5.62], ["C", 4.55, 6.13, 3.06], ["C", 1.11, 4.07, 11.27], ["C", 6.73, 10.15, 9.14], ["C", 3.03, 6.14, 6.08], ["C", 10.8, 8.37, 7.41], ["C", 2.3, 4.06, 2.11], ["C", 11.6, 8.36, 6.3], ["C", 9.5, 9.84, 10.86], ["C", 6.94, 5.92, 9.98], ["C", 10.25, 1.35, 11.58], ["C", 5.56, 9.96, 2.76], ["C", 2.91, 1.86, 5.33], ["C", 8.3, 3.79, 5.48], ["C", 2.02, 3.01, 11.14], ["C", 8.32, 3.18, 8.02], ["C", 5.28, 1.73, 2.47], ["C", 1.65, 1.26, 8.55], ["C", 7.14, 4.14, 0.36], ["C", 4.39, 3.52, 9.49], ["C", 2.61, 10.56, 11.39], ["C", 4.49, 0.06, 8.01], ["C", 10.57, 11.31, 7.8], ["C", 11.58, 6.24, 2.29], ["C", 11.45, 4.82, 5.84], ["C", 3.28, 3.84, 1.25], ["C", 5.56, 7.81, 8.05], ["C", 0.2, 8.95, 1.01], ["C", 11.14, 6.15, 10.93], ["C", 6.46, 0.77, 5.9], ["C", 9.1, 0.99, 4.95], ["C", 1.6, 0.7, 1.53], ["C", 4.75, 11.03, 2.38], ["C", 11.82, 4.24, 4.62], ["C", 9.68, 4.21, 0.96], ["C", 8.15, 6.59, 9.71], ["C", 3.89, 4.31, 8.44], ["C", 6.88, 6.88, 0.74], ["C", 8.51, 10.69, 11.45], ["C", 10.84, 0.68, 7.42], ["C", 10.7, 2.11, 10.49], ["C", 1.15, 6.94, 8.47], ["C", 4.18, 1.13, 11.28], ["C", 2.58, 9.34, 5.48], ["C", 1.95, 8.08, 8.66], ["C", 11.77, 10.65, 4.15], ["C", 2.15, 7.28, 0.43], ["C", 3.21, 3.19, 5.42], ["C", 1.31, 11.02, 11.2], ["C", 3.75, 8.66, 5.21], ["C", 8.41, 1.65, 2.12], ["C", 4.71, 0.52, 2.22], ["C", 8.26, 7.05, 0.45], ["Al", 1.31, 9.5, 7.11], ["Al", 8.6, 3.07, 11.13], ["Al", 0.63, 8.45, 4.55], ["Al", 0.82, 1.07, 6.45], ["Al", 0.89, 2.74, 1.39], ["Al", 5.88, 5.96, 4.6], ["Al", 9.84, 9.45, 4.9], ["Al", 5.75, 9.63, 5.76], ["Al", 11.38, 0.04, 0.75], ["Al", 6.55, 10.19, 11.3], ["Al", 0.05, 7.84, 9.91], ["Al", 7.47, 7.4, 2.82], ["Al", 10.36, 4.67, 3.17], ["Al", 9.85, 6.75, 5.57], ["Al", 0.26, 3.82, 7.66], ["Al", 8.44, 11.46, 9.52], ["Al", 5.4, 5.15, 1.29], ["Al", 11.13, 2.33, 4.2], ["Al", 6.21, 3.34, 4.92], ["Al", 7.28, 6.07, 6.89], ["Al", 6.01, 3.29, 7.81], ["Al", 4.56, 10.4, 9.42], ["Al", 1.2, 5.29, 3.29], ["Al", 10.06, 2.16, 8.49], ["Al", 10.17, 6.41, 0.81], ["Al", 6.21, 1.36, 11.5], ["Al", 8.09, 9.54, 7.43], ["Al", 0.28, 11.7, 9.32], ["Al", 3.1, 5.82, 10.8], ["Al", 3.66, 8.74, 11.51], ["Al", 7.39, 10.02, 3.45], ["Al", 2.9, 9.37, 3.04], ["Al", 9.97, 5.31, 9.28], ["Al", 3.8, 4.24, 3.66], ["Ru", 2.87, 11.82, 2.77], ["Ru", 9.11, 7.34, 8.02], ["Ru", 7.52, 1.94, 9.23], ["Ru", 3.65, 7.2, 1.61], ["Ru", 6.83, 8.19, 9.43], ["Ru", 2.49, 2.64, 7.33], ["Ru", 10.75, 11.85, 5.38], ["Ru", 10.9, 4.08, 11.33], ["Ru", 11.49, 9.8, 11.34], ["Ru", 9.54, 4.33, 7.03], ["Ru", 6.25, 4.08, 10.51], ["Ru", 3.97, 7.94, 9.17], ["Ru", 8.61, 9.1, 0.96], ["Ru", 9.46, 7.73, 10.7], ["Ru", 4.82, 7.35, 6.35], ["Ru", 8.7, 2.61, 3.84], ["Ru", 5.85, 8.63, 1.2], ["Ru", 1.8, 4.67, 5.68], ["Ru", 7.68, 8.09, 5.24], ["Ru", 0.32, 0.45, 3.0], ["Ru", 5.41, 6.71, 11.19], ["Ru", 2.63, 11.67, 7.87], ["Ru", 8.03, 11.23, 5.53], ["Ru", 8.17, 5.24, 1.71], ["Ru", 2.94, 6.89, 4.28], ["Ru", 7.83, 2.09, 6.34], ["Ru", 5.44, 5.79, 8.6], ["Ru", 5.1, 8.19, 3.69], ["Ru", 4.33, 11.25, 0.33], ["Ru", 3.99, 3.15, 11.48], ["Ru", 1.94, 9.79, 9.59], ["Ru", 9.38, 0.12, 3.03], ["Ru", 9.99, 7.28, 3.16], ["Ru", 1.6, 11.0, 5.05], ["Ru", 2.79, 5.89, 8.01], ["Ru", 11.59, 6.28, 7.25], ["Ru", 6.83, 2.74, 1.68], ["Ru", 8.5, 0.72, 0.34], ["Ru", 4.41, 4.54, 6.34], ["Ru", 10.36, 9.78, 8.89], ["Ru", 0.64, 2.41, 9.74], ["Ru", 0.73, 5.33, 9.69], ["Ru", 8.18, 5.34, 4.44], ["Ru", 2.18, 1.06, 11.59], ["Ru", 6.38, 11.65, 7.82], ["Ru", 1.06, 7.76, 2.16], ["Ru", 4.73, 1.48, 9.39], ["Ru", 10.32, 2.44, 1.61], ["Ru", 0.81, 5.82, 0.45], ["Ru", 11.11, 9.86, 2.46]]}, "notes_on_the_results": {"doubts": ["Above about 300 µΩ·cm, localisation and the functionals' too small gaps matter, so the true value may be far higher.", "Up to 38 of a cell's light atoms ended within 1.6 Å of another, and so are bonded to each other.", "A relaxation stopped early, with forces of up to 0.12 eV/Å and pressures of up to 0.1 GPa."]}, "run_times": ["melting and quenching, on the learned potential PET-MAD-XS, 3 runs (140 atoms): 909 to 1,114 s each on 4 vCPUs (AMD EPYC).", "relaxations with the learned potential PET-MAD, and not DFT, 3 runs (140 atoms): 31 to 36 s each on 4 vCPUs (Intel Xeon).", "PBEsol relaxation, in VASP, 10 runs (140 atoms): 264 to 3,104 s each on 32 vCPUs (AMD EPYC, Intel Xeon).", "r²SCAN single point with optical matrix elements, in VASP, 3 runs (140 atoms): 704 to 832 s each on 32 vCPUs (AMD EPYC).", "PBEsol single point with optical matrix elements, in VASP, 3 runs (140 atoms): 504 to 763 s each on 32 vCPUs (AMD EPYC).", "LDA single point with optical matrix elements, in VASP, 3 runs (140 atoms): 329 to 489 s each on 32 vCPUs (AMD EPYC)."]}